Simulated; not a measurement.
{"formula": "RaCeAs2", "space_group": "R-3m", "property": "relaxed structure and formation energy", "method": {"name": "r²SCAN+rVV10", "program": "dft", "known_error": "On compounds with a large volume per atom in our tests, it missed measured formation enthalpies by 0.06 eV per atom and volumes by 1.7% on average."}, "notes": ["A learned potential took the relaxation's first steps, and DFT finished it. No distortion of lower symmetry was looked for, except any that an order of spins or orbitals brings, so the crystal may be unstable against one.", "The values with spin–orbit coupling rest on a further run, with no atom moved. All the others leave it out.", "The hull is built from a list of measured and predicted phases of these elements, in the same method. Most of those were relaxed by a learned potential and then loosely by DFT, which in a few left the potential's cell as it was.", "The formation energy is relative to bcc Ra, fcc Ce and grey As.", "Our list of phases has no other structure of this formula, so none was compared.", "Nearly all the compounds of Ra from which the hull is built are copies of like elements' compounds, so a missing competing phase is likelier than usual.", "r²SCAN leaves the 4f electron of trivalent Ce at the Fermi level, which can make an insulator a metal. A partly filled 4f shell has several states in r²SCAN, and a calculation can end in one that is up to 0.1 eV per atom above the lowest.", "Radium has no stable isotope, so this crystal is radioactive."], "caution": "Some of these results are doubtful; see the notes after them.", "structure": {"cell": {"a": 4.419, "c": 22.723}, "sites": [["Ra", "3a", 0, 0, 0], ["Ce", "3b", 0, 0, 0.5], ["As", "6c", 0, 0, 0.2329]], "relaxed_in": "r²SCAN+rVV10", "before_relaxation": {"source": "a guess, made by putting other elements into another crystal's structure, with its cell estimated from like compounds, by learned potentials and a fit to DFT's volumes", "space_group": "R-3m", "cell": {"a": 4.421, "c": 22.489}, "sites": [["Ra", "3a", 0, 0, 0], ["Ce", "3b", 0, 0, 0.5], ["As", "6c", 0, 0, 0.2355]]}}, "values": {"formation_energy_eV_per_atom": -1.386, "energy_above_hull_meV_per_atom": 49, "cohesive_energy_eV_per_atom": 4.42, "band_gap_eV": 0.73, "gap_is_direct": false, "least_direct_gap_eV": 0.76, "density_g_per_cm3": 6.69, "volume_Å3_per_atom": 32.03, "magnetic_order": "none", "formation_energy_with_spin_orbit_eV_per_atom": -1.395, "band_gap_with_spin_orbit_eV": 0.65, "least_direct_gap_with_spin_orbit_eV": 0.67, "dimensions_of_bonding": 3, "is_polar": false, "nearest_neighbours_Å": {"Ce–As": 2.96, "Ra–As": 3.42}, "neighbours": {"Ra": "6 As at 3.42 Å [RaAs₆ octahedron, angles 80 to 100°]", "Ce": "6 As at 2.96 Å [CeAs₆ octahedron, angles 84 to 96°]", "As": "3 Ce at 2.96 Å and 3 Ra at 3.42 Å"}, "lowest_mixture_of_other_formulas": [{"formula": "CeAs", "space_group": "Fm-3m", "share_of_atoms": 0.5, "formation_energy_eV_per_atom": -1.717, "structure_is_from": "the Materials Project"}, {"formula": "Ra5As4", "space_group": "Cmce", "share_of_atoms": 0.281, "formation_energy_eV_per_atom": -1.208, "structure_is_by_analogy": true}, {"formula": "Ra3As4", "space_group": "Fdd2", "share_of_atoms": 0.219, "formation_energy_eV_per_atom": -1.081, "structure_is_by_analogy": true}], "energy_above_that_mixture_meV_per_atom": 49}, "notes_on_the_results": {"notes": ["Through its 6 As, Ra shares edges with 6 Ra and 6 Ce, and corners with 6 Ce. Through its 6 As, Ce shares edges with 6 Ra and 6 Ce, and corners with 6 Ra.", "The relaxed crystal is itself among the listed phases, one built by analogy with a form of BaCeAs₂.", "No moments survive from a start with parallel spins.", "The band gap is indirect, from Γ to the zone-boundary point k = (0, 0, 1.5). The least direct gap lies at Γ. Here k is in the reciprocal axes of the conventional cell.", "At its size, the gap in r²SCAN+rVV10 is typically 20 to 40% too narrow, by our tests, and can be under half the real one.", "Its Ce comes out tetravalent, with no moment, which is doubtful in a compound without N, O, F or Cl: in our tests Ce was trivalent in all 30 such compounds that had a gap and a measured structure, though most of their formulas ask for that. So the real crystal, if it exists, may have moments on Ce, and then a narrower gap or none, whatever the method's usual error."]}, "run_times": {"relaxation_and_ground_state": ["The learned potential PET-MAD, first guess at the structure, which DFT may not use (4 atoms): 10 s on 4 vCPUs (Intel Xeon).", "r²SCAN+rVV10 single point, 4 runs (4 atoms): from 26 s (75 k-points, spin-polarised) to 43 s (392 k-points) on 4 vCPUs (Intel Xeon), summing to 2.2 min.", "r²SCAN+rVV10 relaxation (4 atoms, 196 k-points, 4 steps): 74 s on 4 vCPUs (Intel Xeon).", "r²SCAN+rVV10 single point with band energies, 3 runs (4 atoms, 196 k-points): from 34 s (bands at 22 k-points) to 40 s (bands at 98 k-points) on 4 vCPUs (Intel Xeon), summing to 1.8 min.", "r²SCAN+rVV10+SOC single point with band energies (4 atoms, 108 k-points, bands at 9 k-points): 76 s on 4 vCPUs (Intel Xeon).", "Together these used 27 vCPU-minutes."]}}